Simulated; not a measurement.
{"material": "amorphous Zr₃₈Ta₃₆Si₂₆ oxide", "family": "amorphous high-κ oxides", "design": {"base": "Ta", "second": "Si", "second_percent": 26, "third": "Zr", "third_percent": 38, "fourth": null, "fourth_percent": 0, "nitrogen": 0}, "nominal_atomic_percent": {"O": 68.55, "Si": 8.18, "Ta": 11.32, "Zr": 11.95}, "method": "The learned potential PET-MAD-S 1.6 cooled 6 melts of about 101 atoms (starting temperature 4200 to 4500 K) at 93 to 98 K/ps, with its pressure corrected to DFT's, to 45% of their starting temperature, and then to 300 K in a few ps. r²SCAN+rVV10 then relaxed each glass's atoms and volume at 0 K. Springs kept the hot anions from pairing. So fast a quench leaves more disorder than a real glass has, and the composition may really crystallise or unmix. VASP then calculated the cells in r²SCAN+rVV10 at one k-point, without spin. A cell counts as relaxed if no force is over 0.15 eV/Å. A learned potential proposes how the ions follow a strain or a field, and directions in which it slides are pinned. That can leave one cell's modulus a fifth too high. The moduli are Voigt's averages, an upper bound. Neighbours are counted within 1.32 times the cation's usual distance to its three nearest anions, and their means are over the cations. The mean bond length averages each kind of bond's median. The formation energy is from the elements' crystals and molecules, whose runs had their own cutoff and k-meshes, with no correction. The electrons' responses are plain r²SCAN's. The spectrum is of independent electrons on a finer mesh, with the empty bands raised by HSE06's shift. Tauc's line is fitted where α is 30,000 to 200,000 per cm, and no gap is given where it ends well below the cells' lowest transitions. The index is at 633 nm, from ε∞ in a finite field, with that spectrum's dispersion.", "check_against_measurements": {"summary": "Against measurements on dense films and bulk glasses of oxides and oxynitrides, this method's mean error, and its root-mean-square error in a change, were: density 1% low and 5% (45 cases); Young's modulus 18% low and 21% (29 cases); index 1% high and 3% (34 cases); dielectric constant κ 3% low and 37% (76 cases); Tauc gap 13% low and 23% (31 cases, and 1 with no value). Over amorphous materials of all sorts, they were 1% high and 2% for 50 bond lengths, and 1% high and 13% for 53 coordination numbers. No formation energy or thermal conductivity was compared.", "properties": {"density": {"bar": "met", "least_change_taken_as_resolved": "12%"}, "Young's modulus": {"bar": "missed, with an error in a change of 21% (23% among films), against a bar of 11% and 64% for predicting no change", "least_change_taken_as_resolved": "26%"}, "refractive index": {"bar": "missed, with an error in a change of 4.1% among films, against a bar of 3.5% and 19% for predicting no change", "least_change_taken_as_resolved": "7%"}, "dielectric constant κ": {"bar": "missed, with an error in a change of 37% (45% among films), against a bar of 15% and 90% for predicting no change", "least_change_taken_as_resolved": "57%"}, "Tauc gap": {"bar": "missed, with an error in a change of 23%, against a bar of 9% and 39% for predicting no change", "least_change_taken_as_resolved": "26%"}, "mean bond length": {"bar": "missed, with an error in a change of 2.7% among films, against a bar of 2% and 22% for predicting no change", "least_change_taken_as_resolved": "4%"}, "mean coordination number": {"bar": "missed, with an error in a change of 13% (15% among films), against a bar of 10% and 69% for predicting no change", "least_change_taken_as_resolved": "17%"}}}, "known_limit": "In the comparison with measurements, five of nine films with much La or Zr had a calculated κ of 1.6 to 1.8 times the measured one, though two of LaLuO₃ had a third too little. So a rise in κ that comes from adding either may not be real.", "density_g_per_cm3": {"mean": 5.383, "standard_error": 0.035, "cells": 6}, "youngs_modulus_gpa": {"mean": 87.505, "standard_error": 3.55, "cells": 5}, "refractive_index": {"mean": 1.939, "standard_error": 0.004, "cells": 4}, "static_dielectric_constant": {"mean": 14.129, "standard_error": 0.232, "cells": 4}, "tauc_gap_ev": {"mean": 5.081, "standard_error": 0.026, "cells": 4}, "mean_coordination": {"mean": 5.321, "standard_error": 0.03, "cells": 6}, "mean_bond_length_angstrom": {"mean": 1.959, "standard_error": 0.002, "cells": 6}, "formation_energy_ev_per_atom": {"mean": -3.201, "standard_error": 0.005, "cells": 6}, "reuss_lower_bound_on_youngs_modulus_gpa": 77.492, "neighbours": {"O": {"Si": {"number": 0.488, "median_distance_angstrom": 1.63}, "Ta": {"number": 0.908, "median_distance_angstrom": 1.949}, "Zr": {"number": 1.046, "median_distance_angstrom": 2.121}}, "Si": {"O": {"number": 4.04, "median_distance_angstrom": 1.63}}, "Ta": {"O": {"number": 5.529, "median_distance_angstrom": 1.949}}, "Zr": {"O": {"number": 6.014, "median_distance_angstrom": 2.121}}}, "spectrum": {"note": "Near and below the gap it includes the defect states that so fast a quench leaves.", "photon_energy_ev": [4.1, 4.6, 5.1, 5.6, 6.1, 6.6, 7.1, 7.6, 8.1], "epsilon_2": [0.0, 0.0, 0.041, 0.554, 1.984, 3.386, 4.111, 4.242, 4.077]}, "notes_on_the_results": {"remarks": ["Cell 3 gave no elastic constants. They came out unstable, which this method's noise can cause.", "HSE06's highest filled and lowest empty levels at Γ, which may be a defect's, lie 4.84, 5.12, 4.77, 5.12 eV apart in the cells. It puts the six levels on each side of the gap 1.10 eV further apart, on average, than r²SCAN does.", "Tauc's line is fitted to the cells' mean r²SCAN spectrum of independent electrons, raised by that much, where α is 30,000 to 200,000 cm⁻¹. α first reaches 10,000 cm⁻¹ at 5.25 eV and 100,000 cm⁻¹ at 5.75 eV.", "The cells' own indices are 1.930, 1.938, 1.948, 1.940, and those cells' mean density is 5.357 g/cm³."]}, "run_times": ["melt and quench on the learned potential PET-MAD-S 1.6 (with VASP's single points, to correct its pressure), 6 runs (98 to 102 atoms): 5,065 to 6,998 s each on 4 vCPUs (AMD EPYC, Intel Xeon).", "r²SCAN+rVV10 relaxation in VASP, 6 runs (98 to 102 atoms): 529 to 1,727 s each on 16 vCPUs (AMD EPYC).", "r²SCAN response to a field in VASP, 4 runs (98 to 102 atoms): 1,824 to 3,160 s each on 16 vCPUs (AMD EPYC).", "r²SCAN response to a field in VASP (again, by damped steps, as the Born charges had missed their sum rule) (102 atoms): 3,031 s on 16 vCPUs (AMD EPYC).", "r²SCAN+rVV10 force constants in VASP, 4 runs (98 to 102 atoms): 533 to 814 s each on 16 vCPUs (AMD EPYC).", "r²SCAN+rVV10 elastic constants in VASP, 5 runs (98 to 102 atoms): 1,191 to 1,843 s each on 16 vCPUs (AMD EPYC).", "HSE06 levels in VASP, 4 runs (98 to 102 atoms): 253 to 538 s each on 16 vCPUs (AMD EPYC).", "r²SCAN optical spectrum in VASP, 4 runs (98 to 102 atoms): 941 to 1,057 s each on 16 vCPUs (AMD EPYC).", "r²SCAN+rVV10 elastic constants in VASP, with no result: 1,078 s on 16 vCPUs (AMD EPYC)."]}